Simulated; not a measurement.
{"formula": "Sr2GaAlSe5", "space_group": "Cmc2_1", "property": "point defect", "of": {"defect": "Fe on Ga's site"}, "method": {"name": "HSE06 supercell at one k-point, with the atoms held where r²SCAN+rVV10 left them after a search in PBEsol, and corrected for its size", "program": "VASP 6.6.1, with our DFT code for the band gap and the permittivities, and pydefect 0.10.1 for the correction", "known_error": "Twelve levels of V to Ni in five semiconductors, none an oxide or halide, lay 0.2 eV too near the valence band on average and up to 0.75."}, "notes": ["Charges from +3 to −3 were calculated, in a supercell of 54 atoms whose images lie 11.0 Å apart. There, at one mean-value k-point, away from Γ, VASP relaxed 40 defect structures with PBEsol, and then, with r²SCAN+rVV10, the best at each charge that the defect held. A relaxation stops, often at its first step in the second functional, once it is predicted to gain under 4 meV more in the first or 8 meV in the second, and that gain is counted. One that runs out of steps may have up to 50 meV left. The size correction (after Kumagai and Oba) uses a static permittivity of 12.5 to 16.3 by axis.", "VASP then ran HSE06 on five of the defect's structures and on the perfect cell, with the atoms held. Those are the states that were stable in r²SCAN or might become so, with any other spin that lay lowest in PBEsol but that neither of the two could hold, and the hybrid hasn't tested any other charge. The valence-band top is the perfect cell's highest level, moved by r²SCAN's step from its k-point to the true top, and the gap of 2.3 eV is HSE06's by our DFT code.", "Where Fe has a partly filled d or f shell, its levels are less sure, since its structures and spins come from semilocal functionals, and a hybrid too can misplace such a shell.", "Only the nearest neighbours are listed, so longer bonds may be left out.", "The remaining notes are on the crystal's structure and ground state.", "The gap in r²SCAN+rVV10 is typically 20 to 30% too narrow, by our tests."], "values": {"host_band_gap_eV": 2.27, "stable_charges": [0, -1], "transition_levels": [{"charges": "0/-1", "above_valence_band_eV": 1.01, "below_conduction_band_eV": 1.26}]}, "structure": {"cell": {"a": 3.889, "b": 18.713, "c": 12.404}, "sites": [["Sr", "4a", 0, 0.1156, 0], ["Sr", "4a", 0, 0.1231, 0.3794], ["Ga", "4a", 0, 0.4371, 0.2329], ["Al", "4a", 0, 0.2265, 0.6575], ["Se", "4a", 0, 0.0429, 0.6222], ["Se", "4a", 0, 0.2835, 0.0216], ["Se", "4a", 0, 0.3114, 0.2926], ["Se", "4a", 0, 0.3525, 0.687], ["Se", "4a", 0, 0.4956, 0.4007]], "relaxed_in": "r²SCAN+rVV10", "starting_structure": "a calculated one from the Alexandria database"}, "ground_state": {"method": "r²SCAN+rVV10", "program": "our DFT code", "energy_above_hull_meV_per_atom": 67, "magnetic_order": "none"}, "notes_on_the_results": {"notes": ["As the Fermi level rises through the gap, the defect's charge goes from 0 to −1. (0/−1) lies 1.01 eV above the valence-band top and 1.26 eV below the conduction-band bottom. No positive state was found to be stable in the gap (though the crossing (+1/0) lies only 0.04 eV inside the valence band).", "Counting from the valence-band top, the study from r²SCAN+rVV10's energies, in the same gap, has (0/−1) at 1.44 eV.", "At a charge of −1, with four unpaired electrons and 95% of the atoms' spin on one Fe, it has 4 Se at 2.34 to 2.52 Å, where Ga had 4 Se at 2.35 to 2.46 Å. At a charge of 0, with five unpaired electrons and 86% of the atoms' spin on one Fe, it has 4 Se at 2.33 to 2.41 Å, where Ga had 4 Se at 2.35 to 2.46 Å."]}, "run_times": {"this_property": ["Our DFT code, r²SCAN single point, 2 runs (18 atoms): 13 s (20 k-points) and 39 s (80 k-points) on 4 vCPUs (AMD EPYC).", "Our DFT code, r²SCAN single point with band energies (18 atoms, 20 k-points, bands at 48 k-points): 17 s on 16 vCPUs (AMD EPYC).", "Our DFT code, r²SCAN single point with band energies, 2 runs (18 atoms): 20 s (20 k-points, bands at 8 k-points) and 31 s (81 k-points, bands at 4 k-points) on 4 vCPUs (AMD EPYC).", "Our DFT code, HSE06 single point with band energies (18 atoms, 20 k-points, bands at 1 k-point): 3.3 min on 16 vCPUs (AMD EPYC).", "Our DFT code, r²SCAN DFPT Γ-point phonons, permittivity and Born charges with their ground state (18 atoms, 40 k-points, further k-points of its own for the field's response): 2.8 min on 16 vCPUs (AMD EPYC).", "pydefect, finite-size charge corrections, 47 runs: 2 to 4 s each on 4 vCPUs, summing to 2.0 min.", "Its runs, timed or not, include those on the perfect crystal, and the semilocal search for the defect's structures."]}}